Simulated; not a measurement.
{"formula": "Li3La3PbSn2", "space_group": "P-62m", "property": "band gap", "method": {"name": "HSE06, without phonons or spin–orbit coupling, but for the values that name the coupling", "program": "dft", "known_error": "In our tests HSE06 closed several narrow gaps, of up to 0.3 eV, and an optical one of 0.75 eV. A zero can also be false where the real crystal has a lower symmetry."}, "caution": "The crystal's structure or ground state is in some doubt; see the notes after the results.", "values": {"band_gap_eV": 0.0, "band_gap_with_spin_orbit_eV": 0.0}, "structure": {"cell": {"a": 7.806, "c": 4.741}, "sites": [["Li", "3f", 0.2359, 0, 0], ["La", "3g", 0.5751, 0, 0.5], ["Pb", "1b", 0, 0, 0.5], ["Sn", "2c", "1/3", "2/3", 0]], "relaxed_in": "r²SCAN", "starting_structure": "a calculated one from the Open Quantum Materials Database"}, "ground_state": {"method": "r²SCAN", "program": "dft", "energy_above_hull_meV_per_atom": 4, "band_gap_eV": 0.0, "band_gap_with_spin_orbit_eV": 0.0, "magnetic_order": "none"}, "notes_on_the_results": {"notes": ["The valence and conduction bands overlap, by at least 0.13 eV.", "When HSE06 is made self-consistent with spin–orbit coupling, any gap is still under 0.05 eV.", "The remaining notes are on the crystal's structure and ground state.", "The ground state's bands, in r²SCAN, touch or overlap only slightly, and that functional can close a real gap."]}, "run_times": {"this_property": ["HSE06 single point with band energies (9 atoms, 96 k-points, bands at 4 k-points): 25 s on 16 vCPUs (AMD EPYC).", "HSE06+SOC single point with band energies (9 atoms, 96 k-points, bands at 1 k-point): 3.5 min on 32 vCPUs (Intel Xeon).", "Together these used 2.0 vCPU-hours."]}}